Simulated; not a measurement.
{"series": "Capture at the (-1/-2) level of interstitials in 4H-SiC", "what_changes": "the atom that is put in", "about": "These values are gathered from the members' own records, and the series may have further members that aren't given here. A pair of members is compared in the methods that have both. The methods disagree on it if two put it in opposite orders, each by more than any stated margin, and it's otherwise too close to tell if one is within that margin. Signs are counted likewise. A percentage is null where the mean size is within the margin. Agreement between methods doesn't show that they're right.", "quantities": [{"quantity": "the level above the valence band, in eV", "methods_and_checks": ["DFT, in supercells of 120 to 224 sites, with the screened hybrid HSE06, r²SCAN with 1/ε∞ of exact exchange (DD-r²SCAN), the middle-range hybrid HISS and plain r²SCAN. Each has its own band edges and its own curves, along the line between the two charges' minima. A small v is a vacancy. HSE06's levels passed their lab check, missing 55 measured ones, mostly in Si, Ge and GaN, by 0.13 eV on average (10% of the gap), while HISS's and r²SCAN's failed it. HSE06's differences within a host missed by 0.14 eV, nearly their own mean size, its only three in oxides were about 0.4 eV too shallow, and no gate oxide or silicon nitride was checked."], "members": [{"member": "C_i", "HSE06": 2.75, "DD-r²SCAN": 2.92, "HISS": 3.14, "r²SCAN": 2.34}, {"member": "Si_i", "note": "-1 is never the stable charge. Its own record has further notes.", "HSE06": 2.88, "DD-r²SCAN": 3.06, "HISS": 3.28, "r²SCAN": 2.48}, {"member": "Fe_i", "HSE06": 2.94, "DD-r²SCAN": 3.09, "HISS": 3.51, "r²SCAN": 2.3}, {"member": "Ru_i", "note": "Its own record has further notes.", "HSE06": 2.45, "DD-r²SCAN": 2.63, "HISS": 2.88, "r²SCAN": 2.09}, {"member": "Pt_i", "HSE06": 3.0, "DD-r²SCAN": 3.19, "HISS": 3.41, "r²SCAN": 2.59}], "agreement": {"margin": 0.03, "all methods": {"on_each_member's_sign": {"agree": 5, "disagree": 0}, "on_each_pair's_order": {"agree": 7, "disagree": 3}}, "DD-r²SCAN against HSE06": {"on_each_member's_sign": {"agree": 5, "disagree": 0}, "on_each_pair's_order": {"agree": 9, "disagree": 0, "too_close_to_tell": 1}, "mean_difference": 0.174, "mean_absolute_difference_as_percent_of_the_mean_size": 6.2, "mean_absolute_difference_in_changes_between_members_as_percent_of_their_mean_size": 7.0}, "HISS against HSE06": {"on_each_member's_sign": {"agree": 5, "disagree": 0}, "on_each_pair's_order": {"agree": 9, "disagree": 1}, "mean_difference": 0.44, "mean_absolute_difference_as_percent_of_the_mean_size": 15.7, "mean_absolute_difference_in_changes_between_members_as_percent_of_their_mean_size": 30.2}, "r²SCAN against HSE06": {"on_each_member's_sign": {"agree": 5, "disagree": 0}, "on_each_pair's_order": {"agree": 8, "disagree": 2}, "mean_difference": -0.444, "mean_absolute_difference_as_percent_of_the_mean_size": 15.8, "mean_absolute_difference_in_changes_between_members_as_percent_of_their_mean_size": 44.2}}}, {"quantity": "the mean of the two charges' relaxation energies, in eV", "methods_and_checks": ["DFT, in supercells of 120 to 224 sites, with the screened hybrid HSE06, r²SCAN with 1/ε∞ of exact exchange (DD-r²SCAN), the middle-range hybrid HISS and plain r²SCAN. Each has its own band edges and its own curves, along the line between the two charges' minima. A small v is a vacancy. These missed their lab check: 20 in HSE06, mostly in GaN, were too large by 0.17 eV on average (53% of their mean), as an offset and not a factor, though changes within a host were good to 28%."], "members": [{"member": "C_i", "HSE06": 0.44, "DD-r²SCAN": 0.47, "HISS": 0.53, "r²SCAN": 0.41}, {"member": "Si_i", "note": "-1 is never the stable charge. Its own record has further notes.", "HSE06": 0.47, "DD-r²SCAN": 0.52, "HISS": 0.58, "r²SCAN": 0.44}, {"member": "Fe_i", "HSE06": 0.33, "DD-r²SCAN": 0.34, "HISS": 0.37, "r²SCAN": 0.29}, {"member": "Ru_i", "note": "Its own record has further notes.", "HSE06": 0.55, "DD-r²SCAN": 0.56, "HISS": 0.6, "r²SCAN": 0.52}, {"member": "Pt_i", "HSE06": 0.51, "DD-r²SCAN": 0.54, "HISS": 0.59, "r²SCAN": 0.47}], "agreement": {"margin": 0.03, "all methods": {"on_each_member's_sign": {"agree": 5, "disagree": 0}, "on_each_pair's_order": {"agree": 6, "disagree": 0, "too_close_to_tell": 4}}, "DD-r²SCAN against HSE06": {"on_each_member's_sign": {"agree": 5, "disagree": 0}, "on_each_pair's_order": {"agree": 7, "disagree": 0, "too_close_to_tell": 3}, "mean_difference": 0.026, "mean_absolute_difference_as_percent_of_the_mean_size": 5.7, "mean_absolute_difference_in_changes_between_members_as_percent_of_their_mean_size": 19.6}, "HISS against HSE06": {"on_each_member's_sign": {"agree": 5, "disagree": 0}, "on_each_pair's_order": {"agree": 6, "disagree": 0, "too_close_to_tell": 4}, "mean_difference": 0.074, "mean_absolute_difference_as_percent_of_the_mean_size": 16.1, "mean_absolute_difference_in_changes_between_members_as_percent_of_their_mean_size": 35.3}, "r²SCAN against HSE06": {"on_each_member's_sign": {"agree": 5, "disagree": 0}, "on_each_pair's_order": {"agree": 8, "disagree": 0, "too_close_to_tell": 2}, "mean_difference": -0.034, "mean_absolute_difference_as_percent_of_the_mean_size": 7.4, "mean_absolute_difference_in_changes_between_members_as_percent_of_their_mean_size": 5.9}}}, {"quantity": "the classical barrier to capturing an electron, in eV, where the level is in the gap and the curves give one under 2.5", "methods_and_checks": ["DFT, in supercells of 120 to 224 sites, with the screened hybrid HSE06, r²SCAN with 1/ε∞ of exact exchange (DD-r²SCAN), the middle-range hybrid HISS and plain r²SCAN. Each has its own band edges and its own curves, along the line between the two charges' minima. A small v is a vacancy. These missed their lab check: half of 16 in HSE06 were 0.12 to 2.3 eV where the measured activation energy is under 0.09, so a high one doesn't show that the real capture is slow."], "members": [{"member": "C_i", "HSE06": 0.0, "DD-r²SCAN": 0.01, "HISS": 0.0, "r²SCAN": 0.01}, {"member": "Si_i", "note": "-1 is never the stable charge. Its own record has further notes.", "HSE06": 0.03, "DD-r²SCAN": 0.0, "HISS": 0.01, "r²SCAN": 0.06}, {"member": "Fe_i", "HSE06": 0.01, "DD-r²SCAN": 0.01, "HISS": 0.03, "r²SCAN": 0.0}, {"member": "Ru_i", "note": "Its own record has further notes.", "HSE06": 0.01, "DD-r²SCAN": 0.08, "HISS": 0.03, "r²SCAN": 0.0}, {"member": "Pt_i", "HSE06": 0.07, "DD-r²SCAN": 0.02, "HISS": 0.04}]}]}